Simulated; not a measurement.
{"material": "Al(111) on Mo₂C(101) (ζ-Fe₂N structure)", "family": "metal films on ceramics with which they would react", "design": {"metal": "Al(111)", "substrate": "Mo2C(101)"}, "interface": "Al(111) on Mo₂C(101) (ζ-Fe₂N structure)", "metal_structure": "fcc", "model": "A clean film on a clean face, at 0 K. It is strained to a common cell with at least six of its atoms to a layer, and never to a smaller one or a multiple of that, even where the two lattices match, so it usually meets the face at many different sites. The work of adhesion is the work to part them, or twice the metal's surface energy if that is less. The contact angle follows from it by the Young–Dupré equation.", "method": "r²SCAN+rVV10 with PAW, in the DFT code. The learned potential PET-MAD searched for the face's reconstruction and the film's placing, and DFT relaxed the lowest that it found, with the ceramic's lower half held and the film's outer layers rigid. There is no dipole correction. The search had left different reconstructions on the slab's top and its underside, and the film was laid on each. The first is the top's, and the second is the underside's, copied to the top. The work is counted from the more stable interface, which is the first, to the lower of the two bare slabs and of the two free films. The structures, the distances and the work before the sides relax are that interface's. The ceramic's surface energy is that of a slab with the lower of those two reconstructions on both sides, by r²SCAN+rVV10, with its own PAW datasets and a smooth cutoff centred on 450 eV. Each material's crystal, the ceramic's surface energy and the metal's were calculated once beforehand, and aren't among this design's timed runs. The crystals are from the DFT code, and a surface energy whose method isn't given above is from the DFT code.", "check_against_measurements": {"summary": "This method failed its check. On 45 pairs that would react, changes in the work of adhesion were 1.3 J/m² from those of liquid drops, mostly read at second hand, where 0.45 was allowed and predicting none gives 0.94. Under half of the large changes had the right sign. The drops' works were divided by 0.78, for temperature. A real drop lies on the products of its reaction, while this film lies on the unreacted crystal. The angle was not scored, and the height and any barrier are unchecked.", "properties": {}}, "warnings": ["To fit the cell, the film is strained by over 7% in one direction, far more than a thick film would hold. The work to part is that strained film's, while the metal's surface energy, which sets the contact angle and caps the work of adhesion, is the unstrained one."], "caution": "Some of these results are doubtful; see the notes after them.", "work_of_adhesion_J_per_m2": 2.06, "work_to_part_J_per_m2": 3.27, "work_to_part_before_sides_relax_J_per_m2": 4.75, "work_to_part_by_PET_MAD_J_per_m2": null, "given_back_as_sides_relax_J_per_m2": null, "contact_angle_degrees": 0, "metal_surface_energy_J_per_m2": 1.03, "ceramic_surface_energy_mean_of_both_faces_J_per_m2": 3.02, "first_layer_above_highest_ceramic_atom_angstrom": 1.63, "first_layer_to_nearest_ceramic_atom": {"Al–Mo": {"least_angstrom": 2.56, "mean_angstrom": 2.71, "film_atoms": 12, "film_atoms_near_the_least": 12, "near_means_within_angstrom": 0.35}, "Al–C": {"least_angstrom": 2.06, "mean_angstrom": 2.85, "film_atoms": 12, "film_atoms_near_the_least": 5, "near_means_within_angstrom": 0.35}}, "in_the_top_angstrom_of_a_cell_of_the_bare_face": "2 C and 4 Mo, for the reconstruction under the film", "area_angstrom2": 84.8, "film_principal_strains": [0.0706, -0.0422], "angle_as_laid_between_film_shortest_in_plane_bond_and_face_shortest_repeat_degrees": 0.0, "k_mesh": [4, 2, 1], "crystals": ["Mo₂C is indexed in Pbcn, with a = 4.718 Å, b = 6.040 Å, c = 5.197 Å, as DFT relaxed it. It started from the Materials Project's entry mp-1552, which PET-MAD relaxed first."], "structure_relaxed_by_PET_MAD": {"cell_angstrom": [[0.0, 6.04, 0.0], [-14.039, 0.0, 0.0], [0.0, 0.0, 29.117]], "elements": ["Mo", "Mo", "Mo", "Mo", "C", "C", "C", "C", "Mo", "Mo", "Mo", "Mo", "Mo", "Mo", "Mo", "Mo", "C", "C", "C", "C", "Mo", "Mo", "Mo", "Mo", "Mo", "Mo", "Mo", "Mo", "C", "C", "C", "C", "Mo", "Mo", "Mo", "Mo", "Mo", "Mo", "Mo", "Mo", "C", "C", "C", "C", "Mo", "Mo", "Mo", "Mo", "Mo", "Mo", "Mo", "Mo", "C", "C", "C", "C", "Mo", "Mo", "Mo", "Mo", "Mo", "Mo", "Mo", "Mo", "C", "C", "C", "C", "Mo", "Mo", "Mo", "Mo", "Al", "Al", "Al", "Al", "Al", "Al", "Al", "Al", "Al", "Al", "Al", "Al", "Al", "Al", "Al", "Al", "Al", "Al", "Al", "Al", "Al", "Al", "Al", "Al", "Al", "Al", "Al", "Al", "Al", "Al", "Al", "Al", "Al", "Al", "Al", "Al", "Al", "Al", "Al", "Al", "Al", "Al", "Al", "Al", "Al", "Al", "Al", "Al"], "positions_angstrom": [[-6.094, 3.778, 5.5], [-13.114, 3.778, 5.5], [-6.236, 0.759, 5.655], [-13.255, 0.759, 5.655], [-1.283, 0.702, 5.688], [-8.303, 0.702, 5.688], [-4.729, 2.273, 5.515], [-11.748, 2.273, 5.515], [-3.352, 0.756, 6.053], [-10.371, 0.756, 6.053], [-3.399, 3.776, 6.266], [-10.419, 3.776, 6.266], [-1.224, 2.31, 7.119], [-8.244, 2.31, 7.119], [-1.192, 5.34, 7.238], [-8.212, 5.34, 7.238], [-4.725, 5.299, 5.513], [-11.745, 5.299, 5.513], [-6.771, 3.784, 7.381], [-13.79, 3.784, 7.381], [-5.303, 5.31, 7.677], [-12.323, 5.31, 7.677], [-5.309, 2.242, 7.677], [-12.329, 2.242, 7.677], [-3.107, 3.813, 8.815], [-10.127, 3.813, 8.815], [-3.076, 0.716, 8.804], [-10.096, 0.716, 8.804], [-5.149, 0.739, 9.147], [-12.168, 0.739, 9.147], [-1.639, 2.281, 9.147], [-8.659, 2.281, 9.147], [-0.207, 0.736, 9.407], [-7.227, 0.736, 9.407], [-0.174, 3.756, 9.443], [-7.194, 3.756, 9.443], [-5.008, 2.302, 10.551], [-12.037, 2.274, 10.629], [-4.978, 5.318, 10.619], [-11.998, 5.326, 10.66], [-0.038, 5.298, 10.904], [-7.077, 5.296, 10.877], [-3.553, 3.781, 10.883], [-10.605, 3.766, 10.951], [-2.108, 5.298, 11.152], [-9.155, 5.279, 11.167], [-2.1, 2.293, 11.174], [-9.165, 2.262, 11.167], [-6.911, 3.748, 12.301], [-13.954, 3.746, 12.348], [-6.92, 0.713, 12.404], [-13.94, 0.71, 12.463], [-1.987, 0.775, 12.634], [-9.026, 0.71, 12.637], [-5.474, 2.25, 12.597], [-12.515, 2.247, 12.711], [-4.076, 0.718, 12.833], [-11.1, 0.72, 13.002], [-4.0, 3.743, 12.908], [-11.006, 3.687, 13.036], [-1.854, 2.282, 14.105], [-8.719, 2.282, 13.971], [-1.867, 5.268, 14.075], [-8.885, 5.255, 14.125], [-3.895, 5.29, 14.33], [-10.914, 5.254, 14.455], [-0.384, 3.818, 14.355], [-7.344, 3.808, 14.348], [-5.919, 5.306, 14.54], [-12.931, 5.279, 14.741], [-5.914, 2.289, 14.645], [-13.081, 2.267, 14.761], [-3.696, 0.803, 15.671], [-3.746, 3.732, 15.697], [-5.584, 2.268, 17.192], [-7.821, 0.783, 16.049], [-5.7, 5.325, 17.098], [-7.937, 3.67, 16.325], [-10.541, 2.264, 15.738], [-12.496, 0.806, 16.972], [-10.276, 5.347, 16.434], [-12.452, 3.742, 16.972], [-0.957, 0.731, 16.1], [-1.059, 3.754, 16.326], [-0.909, 0.74, 18.866], [-0.945, 3.851, 18.984], [-3.243, 2.278, 18.86], [-5.544, 0.713, 19.246], [-3.192, 5.328, 18.188], [-5.562, 3.856, 19.236], [-7.923, 2.256, 18.858], [-10.293, 0.855, 18.743], [-8.009, 5.348, 18.746], [-10.254, 3.716, 18.701], [-12.659, 2.297, 19.202], [-12.589, 5.297, 19.182], [0.721, 0.782, 21.314], [0.721, 3.802, 21.314], [-1.618, 2.292, 21.314], [-3.958, 0.782, 21.314], [-1.618, 5.312, 21.314], [-3.958, 3.802, 21.314], [-6.298, 2.292, 21.314], [-8.638, 0.782, 21.314], [-6.298, 5.312, 21.314], [-8.638, 3.802, 21.314], [-10.978, 2.292, 21.314], [-10.978, 5.312, 21.314], [-2.398, 0.782, 23.618], [-2.398, 3.802, 23.618], [-4.738, 2.292, 23.618], [-7.078, 0.782, 23.618], [-4.738, 5.312, 23.618], [-7.078, 3.802, 23.618], [-9.418, 2.292, 23.618], [-11.758, 0.782, 23.618], [-9.418, 5.312, 23.618], [-11.758, 3.802, 23.618], [-0.058, 2.292, 23.618], [-0.058, 5.312, 23.618]]}, "structure_relaxed_by_DFT": {"cell_angstrom": [[0.0, 6.04, 0.0], [-14.039, 0.0, 0.0], [0.0, 0.0, 29.117]], "elements": ["Mo", "Mo", "Mo", "Mo", "C", "C", "C", "C", "Mo", "Mo", "Mo", "Mo", "Mo", "Mo", "Mo", "Mo", "C", "C", "C", "C", "Mo", "Mo", "Mo", "Mo", "Mo", "Mo", "Mo", "Mo", "C", "C", "C", "C", "Mo", "Mo", "Mo", "Mo", "Mo", "Mo", "Mo", "Mo", "C", "C", "C", "C", "Mo", "Mo", "Mo", "Mo", "Mo", "Mo", "Mo", "Mo", "C", "C", "C", "C", "Mo", "Mo", "Mo", "Mo", "Mo", "Mo", "Mo", "Mo", "C", "C", "C", "C", "Mo", "Mo", "Mo", "Mo", "Al", "Al", "Al", "Al", "Al", "Al", "Al", "Al", "Al", "Al", "Al", "Al", "Al", "Al", "Al", "Al", "Al", "Al", "Al", "Al", "Al", "Al", "Al", "Al", "Al", "Al", "Al", "Al", "Al", "Al", "Al", "Al", "Al", "Al", "Al", "Al", "Al", "Al", "Al", "Al", "Al", "Al", "Al", "Al", "Al", "Al", "Al", "Al"], "positions_angstrom": [[-6.094, 3.778, 5.5], [-13.114, 3.778, 5.5], [-6.236, 0.759, 5.655], [-13.255, 0.759, 5.655], [-1.283, 0.702, 5.688], [-8.303, 0.702, 5.688], [-4.729, 2.273, 5.515], [-11.748, 2.273, 5.515], [-3.352, 0.756, 6.053], [-10.371, 0.756, 6.053], [-3.399, 3.776, 6.266], [-10.419, 3.776, 6.266], [-1.224, 2.31, 7.119], [-8.244, 2.31, 7.119], [-1.192, 5.34, 7.238], [-8.212, 5.34, 7.238], [-4.725, 5.299, 5.513], [-11.745, 5.299, 5.513], [-6.771, 3.784, 7.381], [-13.79, 3.784, 7.381], [-5.303, 5.31, 7.677], [-12.323, 5.31, 7.677], [-5.309, 2.242, 7.677], [-12.329, 2.242, 7.677], [-3.107, 3.813, 8.815], [-10.127, 3.813, 8.815], [-3.076, 0.716, 8.804], [-10.096, 0.716, 8.804], [-5.149, 0.739, 9.147], [-12.168, 0.739, 9.147], [-1.639, 2.281, 9.147], [-8.659, 2.281, 9.147], [-0.207, 0.736, 9.407], [-7.227, 0.736, 9.407], [-0.174, 3.756, 9.443], [-7.194, 3.756, 9.443], [-5.018, 2.319, 10.553], [-12.046, 2.289, 10.614], [-4.984, 5.318, 10.614], [-11.994, 5.318, 10.644], [-0.037, 5.291, 10.899], [-7.076, 5.294, 10.876], [-3.554, 3.771, 10.886], [-10.598, 3.754, 10.949], [-2.116, 5.294, 11.142], [-9.157, 5.286, 11.137], [-2.098, 2.27, 11.169], [-9.147, 2.256, 11.158], [-6.936, 3.754, 12.326], [-13.971, 3.738, 12.356], [-6.92, 0.724, 12.372], [-13.931, 0.707, 12.426], [-1.97, 0.746, 12.628], [-9.014, 0.709, 12.614], [-5.479, 2.263, 12.599], [-12.512, 2.252, 12.709], [-4.066, 0.717, 12.824], [-11.097, 0.699, 12.92], [-4.008, 3.749, 12.905], [-11.015, 3.7, 13.009], [-1.873, 2.287, 14.07], [-8.767, 2.299, 13.954], [-1.859, 5.274, 14.07], [-8.88, 5.269, 14.082], [-3.88, 5.31, 14.338], [-10.902, 5.293, 14.416], [-0.393, 3.791, 14.34], [-7.368, 3.794, 14.371], [-5.928, 5.307, 14.483], [-12.932, 5.284, 14.661], [-5.93, 2.289, 14.633], [-13.068, 2.285, 14.74], [-3.707, 0.841, 15.665], [-3.756, 3.699, 15.684], [-5.603, 2.235, 17.174], [-7.826, 0.778, 16.03], [-5.711, 5.309, 17.043], [-7.97, 3.676, 16.339], [-10.522, 2.307, 15.838], [-12.495, 0.788, 16.927], [-10.263, 5.349, 16.391], [-12.507, 3.798, 16.95], [-0.953, 0.735, 16.079], [-1.079, 3.762, 16.296], [-0.928, 0.764, 18.852], [-0.925, 3.817, 18.961], [-3.26, 2.288, 18.797], [-5.546, 0.69, 19.194], [-3.197, 5.302, 18.2], [-5.572, 3.855, 19.183], [-7.912, 2.258, 18.879], [-10.279, 0.848, 18.728], [-8.0, 5.33, 18.763], [-10.256, 3.73, 18.716], [-12.64, 2.285, 19.152], [-12.6, 5.316, 19.142], [0.701, 0.778, 21.238], [0.701, 3.797, 21.238], [-1.639, 2.288, 21.238], [-3.978, 0.778, 21.238], [-1.639, 5.307, 21.238], [-3.978, 3.797, 21.238], [-6.318, 2.288, 21.238], [-8.658, 0.778, 21.238], [-6.318, 5.307, 21.238], [-8.658, 3.797, 21.238], [-10.998, 2.288, 21.238], [-10.998, 5.307, 21.238], [-2.418, 0.777, 23.542], [-2.418, 3.797, 23.542], [-4.758, 2.287, 23.542], [-7.098, 0.777, 23.542], [-4.758, 5.307, 23.542], [-7.098, 3.797, 23.542], [-9.438, 2.287, 23.542], [-11.778, 0.777, 23.542], [-9.438, 5.307, 23.542], [-11.778, 3.797, 23.542], [-0.079, 2.287, 23.542], [-0.079, 5.307, 23.542]]}, "work_of_adhesion_is_capped": "The calculated work to part is larger than the metal's own work of cohesion, so the work of adhesion is the latter. The work to part is the interface's, and a margin of under about 0.1 J/m² doesn't settle which would break first.", "notes_on_the_results": {"warnings": ["The first layer's atoms have moved sideways against one another by 0.6 Å in rms, so that layer has turned or rearranged under the rest of the film, and the results are for that structure.", "The film lies on a reconstruction that, when bare, is 0.17 J/m² above the other. The work to part assumes that the face has time to rebuild as it's bared, and would be 3.44 J/m² if it hadn't. A film that is laid cold may stay on the lower reconstruction, where it takes 2.98 J/m² to part.", "The face's reconstructions come from short searches, so the film or the bare face may prefer yet another.", "By PET-MAD's energies of known phases, these two would react, by 0.29 eV an atom. This is their contact before any new phase has grown."], "why_null": "work_to_part_by_PET_MAD_J_per_m2 and given_back_as_sides_relax_J_per_m2 weren't calculated for the slabs that give the work to part."}, "run_times": ["search of a film's placings with PET-MAD (120 atoms): 164 s on 16 vCPUs (AMD EPYC).", "r²SCAN+rVV10 relaxation of a slab, 6 runs (48 to 120 atoms): 56 to 495 s each on 16 vCPUs (Intel Xeon).", "r²SCAN+rVV10 single point of a bare slab, 2 runs (72 atoms): 29 to 62 s each on 16 vCPUs (AMD EPYC, Intel Xeon).", "r²SCAN+rVV10 single point of a bare film in the DFT code, 2 runs (48 atoms): 7 to 10 s each on 16 vCPUs (AMD EPYC).", "r²SCAN+rVV10 single point of a joined cell, 2 runs (120 atoms): 36 to 50 s each on 16 vCPUs (AMD EPYC, Intel Xeon).", "search of a film's placings with PET-MAD (120 atoms): 70 s on 16 vCPUs (Intel Xeon).", "r²SCAN+rVV10 relaxation of a joined cell (120 atoms): 427 s on 16 vCPUs (Intel Xeon).", "r²SCAN+rVV10 relaxation of a bare slab, 2 runs (72 atoms): 210 to 250 s each on 16 vCPUs (Intel Xeon).", "r²SCAN+rVV10 relaxation of a bare film in the DFT code, 2 runs (48 atoms): 74 to 192 s each on 16 vCPUs (Intel Xeon)."]}